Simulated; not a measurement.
{"formula": "Mg6ZnIn2", "space_group": "P-62m", "property": "plasma frequency and Fermi velocity", "method": {"name": "r²SCAN", "program": "The DFT code and BoltzTraP2 26.3.1", "known_error": "In our tests on 28 metals, its plasma frequencies missed the measured ones by 13% in the median and were mostly too high, most of all in the magnets Fe and FeSn, at 1.7 and 2.6 times the measured."}, "notes": ["BoltzTraP2 interpolated the bands from 1512 irreducible k-points. The sums over the Fermi surface are at 300 K, without spin–orbit coupling. The plasma frequency is Drude's, unscreened. All electrons are taken to have one mean free path λ, which isn't calculated. Correlations that make electrons heavier are left out."], "values": {"plasma_frequency_eV": 5.93, "rms_fermi_velocity_1e5_m_per_s": 8.38, "resistivity_times_mean_free_path_1e-16_ohm_m2": 12.7, "lowest_plasma_frequency_eV": 5.02, "highest_plasma_frequency_eV": 7.44, "resistivity_times_mean_free_path_along_best_axis_1e-16_ohm_m2": 9.43, "resistivity_times_mean_free_path_along_worst_axis_1e-16_ohm_m2": 15.4}, "structure": {"cell": {"a": 8.07, "c": 3.419}, "sites": [["Mg", "3f", 0.3675, 0, 0], ["Mg", "3g", 0.7333, 0, 0.5], ["Zn", "1a", 0, 0, 0], ["In", "2d", "1/3", "2/3", 0.5]], "relaxed_in": "r²SCAN", "starting_structure": "a calculated one from the Alexandria database"}, "ground_state": {"method": "r²SCAN", "program": "dft", "energy_above_hull_meV_per_atom": 7, "magnetic_order": "none"}, "notes_on_the_results": {"notes": ["The plasma frequency is 5.02 eV in the ab plane and 7.44 along c, with a root mean square of 5.93. On their own k-mesh, these sums have 0.41 states per eV and atom at the Fermi level.", "The resistivity times λ is 15.4 × 10⁻¹⁶ Ω m² in the ab plane and 9.43 along c, with a harmonic mean of 12.7."]}, "run_times": {"this_property": ["r²SCAN single point with band energies, 2 runs (9 atoms, 300 k-points): 18 s (bands at 56 k-points) and 23 s (bands at 100 k-points) on 4 vCPUs (AMD EPYC).", "r²SCAN single point with band energies, 7 runs (9 atoms, 300 k-points): from 13 s (bands at 266 k-points) to 39 s (bands at 1,512 k-points) on 16 vCPUs (AMD EPYC), summing to 2.4 min.", "BoltzTraP2, band interpolation and Boltzmann transport, 5 runs (9 atoms, 7 bands): from 13 s (56 irreducible k-points) to 29 s (1,512 irreducible k-points) on 4 vCPUs (Intel Xeon), summing to 85 s.", "Together these used 46 vCPU-minutes."]}}